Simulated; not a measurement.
{"formula": "Fe2B", "space_group": "I4/mcm", "property": "dilute substitutional solute", "of": {"solute": "C", "on_the_site_of": "B"}, "method": {"name": "r²SCAN supercell, relaxed in a fixed cell and corrected for its strain", "program": "dft", "known_error": "In pure non-magnetic metals, plain r²SCAN missed 22 measured heats of solution by 0.13 eV on average and up to 0.5, 32 changes of volume by 0.6 Å³ and up to 3.8, with transition metals' the worst, and 18 bindings with a vacancy by 0.07 eV and up to 0.2, and all three heats at saturation were 0.3 to 0.7 eV too high; no compound was checked; no magnet was checked in this functional."}, "notes": ["One atom of C took the place of one of B in a ferromagnetic supercell of 96 atoms that repeats every 10.2 Å, and the atoms were relaxed in the fixed cell.", "No site between the atoms was calculated. Each relaxation kept its starting symmetry, so a lower form with less would have been missed. Zero-point motion and the entropy of vibrations are left out.", "The remaining notes are on the crystal's structure and ground state.", "r²SCAN can give a metal moments that are too large, or that the real one lacks, and can choose the wrong order."], "caution": "The crystal's structure or ground state is in some doubt; see the notes after the results.", "values": {"replaces": "B", "heat_of_solution_from_its_element_eV": 1.16, "chemical_potential_of_the_replaced_atom_for_that_heat_from_its_element_eV": -0.73, "heat_of_solution_at_saturation_eV": 1.16, "change_of_volume_Å3_per_solute_atom": -1.2, "solute_moment_μB": -0.2}, "structure": {"cell": {"a": 5.09, "c": 4.238}, "sites": [["Fe", "8h", 0.1675, 0.6675, 0], ["B", "4a", 0, 0, 0.25]], "relaxed_in": "r²SCAN", "starting_structure": "a measured one from the Crystallography Open Database"}, "ground_state": {"method": "r²SCAN", "program": "dft", "energy_above_hull_meV_per_atom": 0, "magnetic_order": "ferromagnetic"}, "notes_on_the_results": {"notes": ["Its heat of solution on B is 1.16 eV, counted from graphite (space group P6_3/mmc). That is for the growth of the host that favours the solute most, with a chemical potential, counted from the element at 0 K, of −0.73 eV for B, in equilibrium with elemental Fe. None of the compounds of C that were calculated would form first in that growth, so the heat at saturation is the same. The higher that is, the less dissolves there. The other elements' sites weren't calculated, and may be cheaper.", "Relaxing moves the nearest atoms: 2 B by 0.17 Å outwards on average; 8 Fe by 0.03 Å inwards on average. By the cell's stress and the host's bulk modulus, each atom of C would shrink the crystal by 1.2 Å³, or 13% of a mean atom's volume. The C has a moment of 0.16 μB, against the host's. It changes the crystal's net moment by −0.12 μB.", "The remaining notes are on the crystal's structure and ground state.", "Learned potentials relaxed some other structures of this formula and put them higher, and DFT didn't calculate them, so one may still be lower."]}, "run_times": {"this_property": ["Choice of a supercell: 2 s on 16 vCPUs (Intel Xeon).", "r²SCAN single point, 4 runs (spin-polarised): from 48 s (6 atoms, 3,200 k-points) to 6.9 min (96 atoms, 200 k-points) on 16 vCPUs, summing to 9.7 min.", "r²SCAN relaxation in a fixed cell, 2 runs (96 atoms, 16 k-points, spin-polarised): 94 s (4 steps) and 99 s (5 steps) on 16 vCPUs (AMD EPYC).", "Together these used 3.4 vCPU-hours.", "Its runs, timed or not, include those on the perfect crystal, but not any shared ones behind its elements' energies and its competing phases."]}}